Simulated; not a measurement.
{"film": "amorphous In–Ga–Zn oxide (In:Ga:Zn = 5:1:6)", "defect": "one added H", "series": "Added H atoms in amorphous In–Ga–Zn oxide (In:Ga:Zn = 5:1:6), from site to site", "method": "Plane-wave PAW DFT in our DFT code, at the one k-point (¼, ¼, ¼) and at the film's own fixed lattice. r²SCAN found the structures, with the middle of a smooth cutoff at 330 eV in the searches and then at 540 eV. HSE06, DD-PBE0 and HISS are single points at those structures, at 510 eV. DD-PBE0 has 1/ε∞ = 0.256 of exact exchange, by the film's calculated ε∞, and HISS is a double range-separated hybrid. An even number of electrons was relaxed without spin, and then tested for a lower magnetic state in r²SCAN, but in the hybrids only at saddles with a narrow gap. \"HSE06, relaxed\" is no single point, but has each structure converged again in HSE06. At each charge DFT relaxed starting structures about the site, and for a full shell that stayed there a learned potential proposed more. The lowest form at the site was taken, which needn't be the lowest in the cell. Where hops were searched, it then settled, step by step, into any lower minimum that it reaches with its electrons kept, either over less than 0.2 eV or, if that minimum is no hop away, by a way no higher than its lowest hop. Values are for the settled form unless they say otherwise. H was searched throughout one sphere, of radius 3.5 Å about an O, so its forms lie at different places. At +1 it's a hydroxyl. At −1 it was searched as H⁻ on metal, and separately as a hydroxyl beside two electrons that metals trap within 4.2 Å of the H, and a level takes the lower of those in each method unless it says otherwise. That second search mostly began by drawing two metals together as the O between them made way. It had no learned potential, hops or settling, so how fast its form arises is unknown, and charge 0 wasn't started from it. A hop moves an O or H by over 1.5 Å to another site, or changes what an H is bonded to. It keeps any trapped electrons at every minimum and saddle on its way, and in r²SCAN has a barrier back of at least 0.15 eV. Its barrier is r²SCAN's highest saddle over the start, with no zero-point energy or correction for images. Where it has several, those within 0.1 eV of that one were tested too, and some lower ones, as where its prefactor is large. Its rate adds the waiting time over any of them that lengthens the wait by a quarter or more in some method. An untested one may still be the slowest. A rate is along that one way, and counts no time in any minimum but the start. A hop's end may fall further. A single hop may be undone, so these aren't the activation energies of diffusion. Climbing-image nudged elastic bands (NEBs) ran towards the likeliest neighbouring minima. A saddle was sought at each hump, and any that converged was relaxed down both sides, until saddles, or NEBs with no hump, joined the two ends, or a few rounds had run. The lowest hops found are given, with each sort of end in turn. Rates are from harmonic transition-state theory with quantum modes and no thermal expansion, times Skodje and Truhlar's tunnelling factor for a parabolic barrier. A prefactor is one saddle's rate divided by exp(−barrier/kT), so it includes the zero-point energy, which the barrier leaves out. Every method's rate has r²SCAN's prefactor, in which any other mode within 15 cm⁻¹ of zero counts as 15. The modes are the whole cell's, at the lower cutoff. Structures and charges are r²SCAN's. In, Ga and Zn count as bonded to O within 2.65, 2.35 and 2.5 Å, and to H within 2.45, 2.2 and 2.25. A bond to O is broken or made if it passes that by 0.15 Å on both sides. Coordinates are in Å from the O, the vacant site, the H or the middle of two H.", "film's_making": "The film is modelled by 7 cubic, periodic and stoichiometric cells of 162 atoms, with no surface and no hydrogen of their own. A learned potential cooled each from a melt, at 10 K/ps from 1,900 to 700 K, at no pressure. 1 more of this film's cells was dropped for beginning to crystallise. r²SCAN relaxed the cells to zero pressure, though a cube keeps a shear stress of about 1 GPa, and aged them: it put a vacancy (neutral, and +2) or a proton at each O, or a hydride beside each metal atom, relaxed, undid that and relaxed again, and kept any form that was over 0.04 eV lower with no O–O or metal–metal bond. A wider search can still find lower ones. A sputtered or ALD film isn't made so, and its structure may differ.", "known_errors": "At 34 sites r²SCAN's search was repeated with twice the effort and another seed. Of their 50 lowest barriers, 37 stayed within 0.05 eV. The rest moved by a median of 24%, and three several-fold, mostly as the defect began in another form. At the full cutoff and with opposite finite differences, 12 hops' r²SCAN prefactors moved by 0.08 of a decade (root mean square; 20%), but the harmonic approximation itself wasn't tested. Converged again in cells eight times as large, in r²SCAN at the lower cutoff, 61 barriers moved by 0.10 eV (root mean square; 12% of their mean), and most where the defect rearranges the film widely. Nine more had saddles whose filled level lay over r²SCAN's conduction edge or within 0.3 eV of it, and at least four of those ionised. Even with their electrons kept at the defect, the nine fell by 25% on average (17% in HSE06 at those structures), and two by over 75%. At the same structures, 31 r²SCAN barriers differed in VASP by 0.05 eV (root mean square; 6%). Against the RPA at the same structures, 36 barriers of defects with H were on average 12% lower in r²SCAN, and 7 to 8% in HSE06 and DD-PBE0, while HISS's scattered by 12%. For 24 of bare vacancies, the root mean square difference was 5% in HSE06 and DD-PBE0, 10% in r²SCAN and 14% in HISS. ", "lab_check": "We found no measurement of single hops in a film, or of H⁻'s, so only H⁺'s long-range diffusion was tested. For H⁺ in crystalline In₂O₃, HSE06's diffusivity at 450 °C was 6 times the measured one, within our bar of 30 times, but its activation energy was 44% (0.21 eV) too high, which misses our bar of 25%. In amorphous InGaZnO₄, HSE06's diffusivity (a geometric mean of eight cells) was off from four measured ones by a factor of 12 (from the logarithms' root mean square), within the bar of 30, being about 12 times too low at 100 °C and 19 times too high at 400. Its activation energy was 54% (0.44 eV) over the slope through those four, which misses the bar of 25%, and the other methods' were 46 to 68% over. The search was widened after the first comparison, in which HSE06 had a factor of 14 and 61%. The four are from one study, by way of a later paper's figure, of films rich in H whose ratio we took to be 1:1:1, and don't lie on one line: deuterium's slope up to 200 °C is 0.89 eV, and H's from 300 °C is 1.29. In crystalline ZnO, where we set no bar as measured slopes disagree, HSE06's diffusivity at 300 °C was about 85 times two measured ones, which traps may lower. Models of films' anneals and transistors' drift that were built on like calculations have missed their tests against measurements.", "cell": {"atoms": "In30 Ga6 Zn36 O90", "side_Å": 12.78, "film's_density_g/cm³": 6.14}, "site": "cell 5, site 156, an O that was chosen at random, apart from its cell's others", "charges": [{"charge": "+1", "start": {"hydrogen_is": "a hydroxyl", "hydrogen": [{"nearest_O_Å": 0.974, "next_O_Å": 2.11, "between_those_O_Å": 3.0, "nearest_O's_metals": "Zn at 2.01 Å (4 O), Zn at 2.08 Å (4 O), Zn at 2.14 Å (5 O)", "Bader_charge_e": 0.59}]}, "search": "19 relaxations at neighbouring places, 26 NEBs and 29 saddles", "hops": [{"hop": "the proton moves to another O", "saddles_on_the_way": 1, "H_moves_Å": [1.27], "film's_change": {"furthest_move": "O by 0.37 Å"}, "saddle": {"its_unstable_mode_moves_most": "H", "hydrogen": [{"nearest_O_Å": 1.218, "next_O_Å": 1.27, "between_those_O_Å": 2.46, "nearest_O's_metals": "Zn at 2.02 Å (4 O), In at 2.14 Å (5 O), Zn at 2.48 Å (5 O), In at 2.60 Å (6 O)", "Bader_charge_e": 0.61}], "atoms_within_3.5_Å_of_the_moving_H_xyz": "H 0.00 0.00 0.00; O 0.83 0.82 -0.34; O -1.08 -0.64 0.14; Zn -1.49 0.86 -1.22; O 1.79 -1.80 -0.27; Zn 2.54 -0.09 0.22; Zn -1.89 -0.65 1.93; In 0.35 2.76 0.42; O -1.70 2.41 0.01; In 0.76 -1.49 -2.45; Zn -1.57 -2.54 -0.40; O -0.75 0.18 -2.97; Zn 1.11 -3.00 1.11", "imaginary_wavenumber_cm⁻¹": 1094}, "end": {"hydrogen_is": "a hydroxyl", "hydrogen": [{"nearest_O_Å": 0.999, "next_O_Å": 1.78, "between_those_O_Å": 2.74, "nearest_O's_metals": "Zn at 2.05 Å (4 O), In at 2.16 Å (5 O), In at 2.57 Å (6 O)", "Bader_charge_e": 0.61}]}, "end_over_the_start_eV": {"r²SCAN": 0.5, "HSE06": 0.49, "DD-PBE0": 0.49, "HISS": 0.47, "HSE06, relaxed": 0.49}, "barrier_eV": {"r²SCAN": 0.66, "HSE06": 0.67, "DD-PBE0": 0.68, "HISS": 0.73, "HSE06, relaxed": 0.68}, "barrier's_range_across_methods": {"eV": 0.07, "percent_of_their_mean": 10}, "repeats": [{"method": "r²SCAN in VASP 6.6.1, with its usual PAW potentials (In_d, Ga_d, Zn, O and H), at 600 eV and at the same k-point and structures. Where a filled level lies within 0.5 eV of the conduction edge, the lower of a singlet and a triplet is taken. A charged cell's PBEsol start warns of BRMIX, as it begins from neutral atoms.", "barrier_eV": 0.64}], "zero-point_change_eV": -0.12, "rates": {"100 °C": {"prefactor_THz": 260.0, "log10_of_the_rate_per_second": {"r²SCAN": 5.5, "HSE06": 5.3, "DD-PBE0": 5.2, "HISS": 4.6, "HSE06, relaxed": 5.3}, "range_in_decades": 0.9, "H's_rate_over_D's": 3.3}, "250 °C": {"prefactor_THz": 85.0, "log10_of_the_rate_per_second": {"r²SCAN": 7.6, "HSE06": 7.5, "DD-PBE0": 7.4, "HISS": 6.9, "HSE06, relaxed": 7.4}, "range_in_decades": 0.6, "H's_rate_over_D's": 2.5}, "400 °C": {"prefactor_THz": 47.0, "log10_of_the_rate_per_second": {"r²SCAN": 8.7, "HSE06": 8.6, "DD-PBE0": 8.6, "HISS": 8.2, "HSE06, relaxed": 8.6}, "range_in_decades": 0.5, "H's_rate_over_D's": 2.2}}}, {"hop": "the proton moves to another O", "saddles_on_the_way": 1, "H_moves_Å": [2.53], "film's_change": {"furthest_move": "O by 0.56 Å", "move_over_0.5_Å": "1 O", "bonds_made": "1 Zn–O"}, "saddle": {"its_unstable_mode_moves_most": "H", "hydrogen": [{"nearest_O_Å": 1.14, "next_O_Å": 1.37, "between_those_O_Å": 2.49, "nearest_O's_metals": "Zn at 1.99 Å (4 O), In at 2.12 Å (5 O), In at 2.36 Å (6 O)", "Bader_charge_e": 0.62}], "atoms_within_3.5_Å_of_the_moving_H_xyz": "H 0.00 0.00 0.00; O 0.57 -0.62 0.77; O -0.81 0.51 -0.98; Zn 1.43 -1.59 -0.74; Zn -2.08 0.91 0.44; Zn -1.41 -1.07 -1.99; In 2.28 0.25 1.69; O 1.97 -0.27 -2.07; O -2.49 -0.84 1.28; In -0.97 -2.03 1.87; O -0.10 -2.44 -1.62; O -1.23 2.00 1.75; Zn -0.86 2.03 -2.27; Zn 2.60 1.50 -1.61", "imaginary_wavenumber_cm⁻¹": 526}, "end": {"hydrogen_is": "a hydroxyl", "hydrogen": [{"nearest_O_Å": 0.989, "next_O_Å": 1.89, "between_those_O_Å": 2.85, "nearest_O's_metals": "Zn at 2.01 Å (4 O), In at 2.15 Å (5 O), In at 2.41 Å (6 O)", "Bader_charge_e": 0.6}]}, "end_over_the_start_eV": {"r²SCAN": 0.57, "HSE06": 0.56, "DD-PBE0": 0.57, "HISS": 0.62, "HSE06, relaxed": 0.56}, "barrier_eV": {"r²SCAN": 0.88, "HSE06": 0.95, "DD-PBE0": 0.97, "HISS": 1.1, "HSE06, relaxed": 0.94}, "barrier's_range_across_methods": {"eV": 0.22, "percent_of_their_mean": 23}, "zero-point_change_eV": -0.13, "rates": {"100 °C": {"prefactor_THz": 650.0, "log10_of_the_rate_per_second": {"r²SCAN": 2.9, "HSE06": 1.9, "DD-PBE0": 1.7, "HISS": 0.0, "HSE06, relaxed": 2.2}, "range_in_decades": 2.9, "H's_rate_over_D's": 3.4}, "250 °C": {"prefactor_THz": 220.0, "log10_of_the_rate_per_second": {"r²SCAN": 5.9, "HSE06": 5.2, "DD-PBE0": 5.0, "HISS": 3.8, "HSE06, relaxed": 5.3}, "range_in_decades": 2.1, "H's_rate_over_D's": 2.5}, "400 °C": {"prefactor_THz": 130.0, "log10_of_the_rate_per_second": {"r²SCAN": 7.5, "HSE06": 7.0, "DD-PBE0": 6.9, "HISS": 5.9, "HSE06, relaxed": 7.1}, "range_in_decades": 1.6, "H's_rate_over_D's": 2.0}}}, {"hop": "the proton moves to another O", "saddles_on_the_way": 5, "H_moves_Å": [3.63], "film's_change": {"furthest_move": "Zn by 0.93 Å", "move_over_0.5_Å": "1 Zn and 1 O", "bonds_broken": "1 Ga–O and 1 Zn–O", "bonds_made": "3 Zn–O"}, "saddle": {"its_unstable_mode_moves_most": "H", "hydrogen": [{"nearest_O_Å": 1.175, "next_O_Å": 1.3, "between_those_O_Å": 2.46, "nearest_O's_metals": "Zn at 1.90 Å (3 O), Zn at 1.96 Å (5 O), In at 2.21 Å (5 O)", "Bader_charge_e": 0.6}], "atoms_within_3.5_Å_of_the_moving_H_xyz": "H 0.00 0.00 0.00; O -1.11 -0.06 0.39; O 1.14 -0.14 -0.60; Zn -1.41 -0.31 -1.52; Zn 1.72 -0.40 1.22; O 0.39 -1.78 1.84; Zn 1.08 -2.00 -1.35; O -0.78 -2.42 -0.93; Zn 1.49 1.34 -1.92; In -1.46 -2.15 1.02; O -0.59 1.32 -2.42; Zn -2.22 1.20 1.26; O 1.61 1.03 2.47; Zn -0.96 2.78 -1.28; O 1.10 3.04 -0.91", "imaginary_wavenumber_cm⁻¹": 867}, "end": {"hydrogen_is": "a hydroxyl", "hydrogen": [{"nearest_O_Å": 0.971, "next_O_Å": 2.08, "between_those_O_Å": 2.66, "nearest_O's_metals": "Zn at 1.96 Å (3 O), Zn at 2.08 Å (6 O), In at 2.24 Å (5 O)", "Bader_charge_e": 0.58}]}, "end_over_the_start_eV": {"r²SCAN": 0.54, "HSE06": 0.57, "DD-PBE0": 0.57, "HISS": 0.63, "HSE06, relaxed": 0.57}, "barrier_eV": {"r²SCAN": 0.92, "HSE06": 0.9, "DD-PBE0": 0.91, "HISS": 0.94, "HSE06, relaxed": 0.9}, "barrier's_range_across_methods": {"eV": 0.04, "percent_of_their_mean": 4}, "zero-point_change_eV": -0.12, "other_saddles_that_slow_it": [{"over_r²SCAN's_highest_eV": {"r²SCAN": -0.15, "HSE06": -0.16, "DD-PBE0": -0.16, "HISS": -0.19}, "imaginary_wavenumber_cm⁻¹": 80, "zero-point_change_eV": -0.01, "prefactor_THz": {"100 °C": 7.9, "250 °C": 8.3, "400 °C": 8.5}}], "rates": {"100 °C": {"prefactor_THz": 550.0, "log10_of_the_rate_per_second": {"r²SCAN": 2.1, "HSE06": 2.4, "DD-PBE0": 2.4, "HISS": 2.0, "HSE06, relaxed": 2.4}, "range_in_decades": 0.4, "H's_rate_over_D's": 3.0}, "250 °C": {"prefactor_THz": 170.0, "log10_of_the_rate_per_second": {"r²SCAN": 5.1, "HSE06": 5.3, "DD-PBE0": 5.3, "HISS": 5.1, "HSE06, relaxed": 5.4}, "range_in_decades": 0.3, "H's_rate_over_D's": 2.1}, "400 °C": {"prefactor_THz": 93.0, "log10_of_the_rate_per_second": {"r²SCAN": 6.8, "HSE06": 7.0, "DD-PBE0": 7.0, "HISS": 6.8, "HSE06, relaxed": 7.0}, "range_in_decades": 0.2, "H's_rate_over_D's": 1.7}}, "notes": ["Its rates, and H's over D's (in r²SCAN), count the other saddle given too, while the barrier and the prefactor beside them are those of r²SCAN's highest alone. A height over it is from single points at both saddles, as the search left them, with spin tested only at a narrow gap. Relaxed HSE06 takes HSE06's."]}]}, {"charge": "−1", "start": {"hydrogen_is": "H on metal", "hydrogen": [{"nearest_O_Å": 2.541, "its_metals": "Zn at 1.69 Å (4 O), Zn at 1.93 Å (4 O), In at 2.27 Å (5 O)", "Bader_charge_e": -0.49}]}, "search": "22 relaxations at neighbouring places, 15 NEBs and 20 saddles", "ionising": "It can give electrons to the conduction band, as it becomes a hydroxyl. In r²SCAN the lowest such way found has its top 1.38 eV over the start. That is only an upper bound, and has no rate, since the band lies well over its true edge at this k-point.", "hops": [{"hop": "H moves among the metals", "saddles_on_the_way": 1, "H_moves_Å": [3.32], "film's_change": {"furthest_move": "O by 1.86 Å", "move_over_0.5_Å": "8 O", "bonds_broken": "2 In–O, 1 Ga–O and 2 Zn–O", "bonds_made": "3 In–O and 5 Zn–O"}, "saddle": {"its_unstable_mode_moves_most": "O", "hydrogen": [{"nearest_O_Å": 2.504, "its_metals": "Zn at 1.68 Å (3 O), Zn at 1.82 Å (4 O)", "Bader_charge_e": -0.42}], "moving_O's_metals": "Zn at 1.86 Å (4 O), Zn at 1.94 Å (5 O), In at 2.07 Å (5 O)", "atoms_within_3.5_Å_of_the_moving_O_xyz": "O 0.00 0.00 0.00; Zn 0.14 1.49 1.11; Zn -0.47 -1.68 0.86; In -1.20 -0.20 -1.67; O -0.40 -2.30 -1.07; H 2.01 1.33 -0.99; Zn 2.65 0.11 0.19; O -1.31 1.39 2.46; O 2.12 1.64 1.58; O -2.57 -1.18 1.33; O 0.26 -0.44 -3.08; In 1.44 -1.84 -2.13; O -0.14 -1.51 2.78; O -0.22 3.29 0.31; O 2.59 -1.62 1.34; O -1.72 1.74 -2.33", "imaginary_wavenumber_cm⁻¹": 87}, "end": {"hydrogen_is": "H on metal", "hydrogen": [{"nearest_O_Å": 2.708, "its_metals": "Zn at 1.64 Å (3 O), In at 2.02 Å (4 O)", "Bader_charge_e": -0.43}]}, "end_over_the_start_eV": {"r²SCAN": 0.4, "HSE06": 0.62, "DD-PBE0": 0.63, "HISS": 0.89, "HSE06, relaxed": 0.63}, "barrier_eV": {"r²SCAN": 1.14, "HSE06": 1.2, "DD-PBE0": 1.21, "HISS": 1.34, "HSE06, relaxed": 1.2}, "barrier's_range_across_methods": {"eV": 0.2, "percent_of_their_mean": 16}, "repeats": [{"method": "r²SCAN in VASP 6.6.1, with its usual PAW potentials (In_d, Ga_d, Zn, O and H), at 600 eV and at the same k-point and structures. Where a filled level lies within 0.5 eV of the conduction edge, the lower of a singlet and a triplet is taken. A charged cell's PBEsol start warns of BRMIX, as it begins from neutral atoms.", "barrier_eV": 1.13}], "zero-point_change_eV": -0.07, "rates": {"100 °C": {"prefactor_THz": 390.0, "log10_of_the_rate_per_second": {"r²SCAN": -0.9, "HSE06": -1.6, "DD-PBE0": -1.8, "HISS": -3.5, "HSE06, relaxed": -1.6}, "range_in_decades": 2.7, "H's_rate_over_D's": 1.0}, "250 °C": {"prefactor_THz": 330.0, "log10_of_the_rate_per_second": {"r²SCAN": 3.5, "HSE06": 2.9, "DD-PBE0": 2.9, "HISS": 1.6, "HSE06, relaxed": 3.0}, "range_in_decades": 1.9, "H's_rate_over_D's": 1.0}, "400 °C": {"prefactor_THz": 310.0, "log10_of_the_rate_per_second": {"r²SCAN": 5.9, "HSE06": 5.5, "DD-PBE0": 5.4, "HISS": 4.4, "HSE06, relaxed": 5.5}, "range_in_decades": 1.5, "H's_rate_over_D's": 1.0}}}, {"hop": "H moves among the metals", "saddles_on_the_way": 1, "H_moves_Å": [5.03], "film's_change": {"furthest_move": "Zn by 0.85 Å", "move_over_0.5_Å": "2 Zn and 1 O", "bonds_broken": "1 Zn–O", "bonds_made": "2 Zn–O"}, "saddle": {"its_unstable_mode_moves_most": "H", "hydrogen": [{"nearest_O_Å": 2.424, "its_metals": "Zn at 1.81 Å (4 O), Zn at 1.95 Å (4 O), Zn at 2.08 Å (3 O)", "Bader_charge_e": -0.45}], "atoms_within_3.5_Å_of_the_moving_H_xyz": "H 0.00 0.00 0.00; Zn -0.56 0.76 -1.55; Zn 0.83 -1.75 0.23; Zn -1.90 -0.61 0.60; O -1.12 -2.14 -0.22; O -2.26 1.00 -0.40; O 1.46 1.11 -1.91; O 1.87 -0.93 1.70; Zn -1.66 2.38 0.89; O 1.82 -2.15 -1.47; O -1.80 -0.23 -2.70; O -0.13 3.25 0.20; Zn -1.63 -2.13 -2.06; Zn 2.21 -0.62 -2.60", "imaginary_wavenumber_cm⁻¹": 102}, "end": {"hydrogen_is": "H on metal", "hydrogen": [{"nearest_O_Å": 2.666, "its_metals": "Zn at 1.64 Å (3 O), Zn at 1.85 Å (4 O)", "Bader_charge_e": -0.41}]}, "end_over_the_start_eV": {"r²SCAN": 0.37, "HSE06": 0.46, "DD-PBE0": 0.47, "HISS": 0.57, "HSE06, relaxed": 0.45}, "barrier_eV": {"r²SCAN": 1.15, "HSE06": 1.25, "DD-PBE0": 1.26, "HISS": 1.43, "HSE06, relaxed": 1.25}, "barrier's_range_across_methods": {"eV": 0.28, "percent_of_their_mean": 22}, "zero-point_change_eV": -0.07, "rates": {"100 °C": {"prefactor_THz": 140.0, "log10_of_the_rate_per_second": {"r²SCAN": -1.4, "HSE06": -2.7, "DD-PBE0": -2.9, "HISS": -5.2, "HSE06, relaxed": -2.7}, "range_in_decades": 3.8, "H's_rate_over_D's": 1.3}, "250 °C": {"prefactor_THz": 96.0, "log10_of_the_rate_per_second": {"r²SCAN": 2.9, "HSE06": 2.0, "DD-PBE0": 1.9, "HISS": 0.2, "HSE06, relaxed": 2.0}, "range_in_decades": 2.7, "H's_rate_over_D's": 1.2}, "400 °C": {"prefactor_THz": 82.0, "log10_of_the_rate_per_second": {"r²SCAN": 5.3, "HSE06": 4.6, "DD-PBE0": 4.5, "HISS": 3.2, "HSE06, relaxed": 4.6}, "range_in_decades": 2.1, "H's_rate_over_D's": 1.1}}}]}], "note_on_the_runs": "A run of rough relaxations has up to four, with the time of all and the steps of the longest.", "run_times": ["rough r²SCAN relaxations of a search, in our DFT code, 11 runs (163 atoms): 82 to 358 s each on 8 vCPUs (AMD EPYC).", "rough r²SCAN bands, with their saddles and descents, in our DFT code, 41 runs (163 atoms): 98 to 2,115 s each on 8 vCPUs (AMD EPYC, Intel Xeon).", "r²SCAN saddle search and single point, in our DFT code, 6 runs (163 atoms): 183 to 315 s each on 8 vCPUs (AMD EPYC).", "single points in HSE06, DD-PBE0, HISS, with the search for lower states, in our DFT code, 10 runs (163 atoms): 36 to 68 s each on one H200.", "HSE06 saddle search and single point, in our DFT code, 5 runs (163 atoms): 26 to 33 s each on one H200.", "r²SCAN relaxation and single point, in our DFT code, 5 runs (163 atoms): 167 to 272 s each on 8 vCPUs (AMD EPYC, Intel Xeon).", "HSE06 relaxation and single point, in our DFT code, 5 runs (163 atoms): 19 to 21 s each on one H200.", "the whole cell's rough r²SCAN force constants, by finite differences, in our DFT code, 3 runs (163 atoms): 170 to 185 s each on one H100.", "the whole cell's rough r²SCAN force constants, by finite differences, in our DFT code, 6 runs (163 atoms): 151 to 166 s each on one H200.", "single points in r²SCAN, HSE06, DD-PBE0, HISS, with the search for lower states, in our DFT code, 3 runs (163 atoms): 39 to 45 s each on one H100."]}